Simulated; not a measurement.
{"formula": "LiH", "space_group": "Fm-3m", "property": "the electronic and static permittivities, Born charges and optical vibrations at Γ", "method": {"name": "the dielectric response, starting from the crystal as relaxed in PBE", "program": "our DFT code", "run_in": "PBE", "as_run": ["Our DFT code calculated the response to a field and the vibrations at Γ by perturbation theory in PBE, for the relaxed crystal."], "by_quantity": ["birefringence: PBE, of the electrons alone, at long wavelengths; in size", "refractive index: PBE, of the electrons alone, at long wavelengths"], "in_general": "Perturbation theory gives the electronic permittivity and, except in most magnets, the Born charges. Where it can't take the ground state's functional, another stands in. Harmonic vibrations give the ions' part. Against measurements, r²SCAN's electronic permittivity was typically 5% off (HSE06's 2%), at worst 31% high or 66% low, and the top frequency 3%. Across 120 crystals, r²SCAN's static permittivity was typically 4% off below 20, and 21% above. Our DFT code gives the electrons' response and force constants. A repeat uses VASP. Our own scripts take slopes where runs give only forces or Berry phases, impose symmetry and sum rules, find the modes, and apply Gonze and Lee's formulas."}, "notes": ["Our DFT code calculated the response to a field and the vibrations at Γ by perturbation theory in PBE, for the relaxed crystal."], "values": {"electronic_permittivity": 4.38, "static_permittivity": 15.0, "refractive_index": 2.093, "birefringence": 0, "lowest_optical_vibration_at_Γ_in_cm⁻¹": 584, "highest_vibration_at_Γ_without_the_longitudinal_shift_in_cm⁻¹": 584, "highest_vibration_at_Γ_with_the_longitudinal_shift_in_cm⁻¹": 1080}, "structure": {"cell": {"a": 4.007}, "sites": [["Li", "4a", 0, 0, 0], ["H", "4b", 0.5, 0.5, 0.5]], "relaxed_in": "PBE", "starting_structure": "a measured one, of the deuterated compound, from the Crystallography Open Database"}, "notes_on_the_results": {"notes": ["Electronic permittivity ε∞, with the ions held: 4.38. Well below the gap and above the vibrations, the mean gives a refractive index of 2.093.", "Born charges in e, as means over directions: Li +1.02, H −1.02.", "Static permittivity, with the ions free and the cell held: 15.0. The ions' part comes from the vibration at 584 cm⁻¹, whose kinetic energy is 87% H and 13% Li.", "Optical vibrations at Γ, without the longitudinal shift, in cm⁻¹: 584* (×3). Those marked * are infrared-active. With the field that a long polar wave brings, the highest frequency in any direction is 1080 cm⁻¹."]}, "run_times": {"this_calculation": ["Our DFT code, PBE DFPT Γ-point phonons, permittivity and Born charges with their ground state (2 atoms, 10×10×10 k-mesh, 14×14×14 k-mesh for the field's response in a reduced basis): 4 s on 4 vCPUs (Intel Xeon)."]}}